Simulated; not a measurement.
{"formula": "Zr2AuGa3", "space_group": "Fmmm", "property": "Bader charges", "method": {"name": "r²SCAN, with Bader's analysis of the density", "program": "our DFT code", "known_error": "In our tests on over 100 crystals, our DFT code's and VASP's mean charges of an element differed by 0.01 e in the median, and by about 0.3 e at most, in perchlorates, where our DFT code's match a calculation with all the electrons."}, "notes": ["Sites are numbered by element in the order of the structure's list, and are given only where an element's atoms differ by 0.05 e or more.", "A Bader charge is not an oxidation state: in a salt it's usually smaller, and in an alloy it also counts how the atoms share the space.", "Our own script averages the atoms' charges, and gives any maximum of the density on a bond between two like atoms of a non-metal or metalloid to those atoms.", "Electrons between the atoms, as in an electride, count as an atom's unless the density has a maximum there.", "The values leave out spin–orbit coupling."], "caution": "The crystal's structure or ground state is in some doubt; see the notes after the results.", "structure": {"cell": {"a": 6.511, "b": 8.701, "c": 15.145}, "sites": [["Zr", "8f", 0.25, 0.25, 0.25], ["Zr", "8g", 0.2498, 0, 0], ["Au", "8i", 0, 0, 0.333], ["Ga", "8i", 0, 0, 0.1655], ["Ga", "16m", 0, 0.2485, 0.0827]], "relaxed_in": "r²SCAN", "starting_structure": "a calculated one from the Alexandria database"}, "values": {"mean_charges_e": {"Zr": 1.4, "Au": -1.43, "Ga": -0.46}, "charges_of_unlike_sites_e": {"Zr1": 1.44, "Zr2": 1.35, "Ga1": -0.37, "Ga2": -0.5}, "mean_basin_volumes_Å3": {"Zr": 15.3, "Au": 23.3, "Ga": 17.8}}, "ground_state": {"method": "r²SCAN", "program": "our DFT code", "energy_above_hull_meV_per_atom": 61, "magnetic_order": "none"}, "notes_on_the_results": {"notes": ["The remaining notes are on the crystal's structure and ground state.", "Another structure of this formula, one built by analogy with a form of Zr₂CuGa₃, in space group Cm, lies 45 meV per atom below the crystal."]}, "run_times": {"this_property": ["Our DFT code, r²SCAN single point with Bader charges (12 atoms, 504 k-points): 18 s on 16 vCPUs (Intel Xeon)."]}}